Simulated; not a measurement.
{"formula": "Mg2Ni3In", "space_group": "P6_3/mmc", "property": "relaxed structure and formation energy", "method": {"name": "r²SCAN", "program": "dft", "known_error": "On alloys and other crystals with few anions or none in our tests, it missed measured formation enthalpies by 0.05 eV per atom and volumes by 1.5% on average. Its competing phases and elements may have used any of our builds. Put on one zero, their energies agreed within 0.13 meV per atom in nine of ten, but about one magnetic run in fifty ended in another state."}, "notes": ["A learned potential took the relaxation's first steps, and DFT finished it. No distortion of lower symmetry was looked for, except any that an order of spins or orbitals brings, so the crystal may be unstable against one.", "The hull is built from a list of measured and predicted phases of these elements, in the same method. Most of those were relaxed by a learned potential and then loosely by DFT, which in a few left the potential's cell as it was.", "In our tests the cohesive energies of 22 transition metals missed by 0.4 eV per atom on average, and a compound carries its elements' errors in proportion.", "The states at the Fermi level are averaged over about 0.1 eV.", "The formation energy is relative to hcp Mg, ferromagnetic fcc Ni and tetragonal In.", "Our list of phases has no other structure of this formula, so none was compared."], "structure": {"cell": {"a": 5.102, "c": 7.937}, "sites": [["Mg", "4f", "1/3", "2/3", 0.0698], ["Ni", "6h", 0.8206, 0.6412, 0.25], ["In", "2a", 0, 0, 0]], "relaxed_in": "r²SCAN", "before_relaxation": {"source": "a calculated one from the Alexandria database", "space_group": "P6_3/mmc", "cell": {"a": 5.145, "c": 8.054}, "sites": [["Mg", "4f", "1/3", "2/3", 0.0692], ["Ni", "6h", 0.8212, 0.6424, 0.25], ["In", "2a", 0, 0, 0]]}}, "values": {"formation_energy_eV_per_atom": -0.157, "energy_above_hull_meV_per_atom": 35, "cohesive_energy_eV_per_atom": 3.45, "band_gap_eV": 0.0, "states_at_fermi_level_per_eV_per_atom": 0.55, "unenhanced_sommerfeld_coefficient_mJ_per_K2_per_mol_of_atoms": 1.3, "density_g_per_cm3": 6.3, "volume_Å3_per_atom": 14.91, "magnetic_order": "none", "dimensions_of_bonding": 3, "is_polar": false, "nearest_neighbours_Å": {"Ni–Ni": 2.36, "Ni–In": 2.54, "Mg–Mg": 2.86}, "neighbours": {"Mg": "4 Mg (1 at 2.86 and 3 at 3.15 Å), 9 Ni (3 at 2.88 and 6 at 2.93 Å) and 3 In at 3.00 Å", "Ni": "4 Ni (2 at 2.36 and 2 at 2.75 Å), 2 In at 2.54 Å and 6 Mg (2 at 2.88 and 4 at 2.93 Å) [icosahedron]", "In": "6 Ni at 2.54 Å and 6 Mg at 3.00 Å [icosahedron]"}, "shortest_distances_of_other_pairs_Å": {"In–In": 3.97}, "lowest_mixture_of_other_formulas": [{"formula": "MgNi2", "space_group": "P6_3/mmc", "share_of_atoms": 0.5, "formation_energy_eV_per_atom": -0.167, "structure_is_from": "the Materials Project"}, {"formula": "MgNiIn", "space_group": "Fddd", "share_of_atoms": 0.5, "formation_energy_eV_per_atom": -0.218, "structure_is_from": "Alexandria"}], "energy_above_that_mixture_meV_per_atom": 35}, "notes_on_the_results": {"notes": ["The relaxed crystal is itself among the listed phases, one from Alexandria.", "No lower state came from starting with parallel or opposed spins."]}, "run_times": {"relaxation_and_ground_state": ["The learned potential PET-OMat, first guess at the structure, which DFT may not use (12 atoms): 9 s on 4 vCPUs (AMD EPYC).", "r²SCAN single point, 8 runs (12 atoms): from 11 s (245 k-points, light settings) to 39 s (245 k-points, spin-polarised, light settings) on 4 vCPUs (Intel Xeon), summing to 2.8 min.", "r²SCAN single point, 4 runs (spin-polarised, light settings): from 11 s to 22 s (both of those: 12 atoms, 245 k-points) on 16 vCPUs, summing to 65 s.", "r²SCAN relaxation (12 atoms, 320 k-points, 5 steps): 24 s on 16 vCPUs (Intel Xeon).", "r²SCAN single point with band energies (12 atoms, 320 k-points, bands at 129 k-points): 9 s on 16 vCPUs (AMD EPYC).", "Together these used 38 vCPU-minutes."]}}